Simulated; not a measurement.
{"formula": "YPd15In4", "space_group": "P4/mmm", "property": "electric field gradients and quadrupole couplings", "method": {"name": "r²SCAN", "program": "dft", "known_error": "In our tests on 74 crystals, 83 quadrupole couplings of various elements lay typically 10% from the measured ones, and within 25% four times in five, though small ones can be far off."}, "notes": ["Spin–orbit coupling is left out, which can move the gradients at and beside In. In our tests it moved some heavy elements' by next to nothing, and Bi's in Bi₂Se₃ by over half."], "caution": "Some of these results are doubtful; see the notes after them.", "values": {"sites": null}, "structure": {"cell": {"a": 4.023, "c": 20.061}, "sites": [["Y", "1a", 0, 0, 0], ["Pd", "1c", 0.5, 0.5, 0], ["Pd", "2e", 0, 0.5, 0.5], ["Pd", "2h", 0.5, 0.5, 0.2024], ["Pd", "2h", 0.5, 0.5, 0.4014], ["Pd", "4i", 0, 0.5, 0.1046], ["Pd", "4i", 0, 0.5, 0.3023], ["In", "2g", 0, 0, 0.2044], ["In", "2g", 0, 0, 0.4011]], "relaxed_in": "r²SCAN", "starting_structure": "a calculated one from the Alexandria database"}, "ground_state": {"method": "r²SCAN", "program": "dft", "energy_above_hull_meV_per_atom": 25, "magnetic_order": "none"}, "notes_on_the_results": {"notes": ["The gradients are for atoms at rest. Vzz is the tensor's principal value of largest size, in 10²¹ V/m², and η its asymmetry. C_Q is the size of eQVzz/h, for ¹¹⁵In, which has spin 9/2 and Q = +772 mb (Stone, IAEA, INDC(NDS)-0833, 2021). A site's number counts its element's sites in the structure's order. None is given as a value, since a gradient at In didn't settle.", "At In1, Vzz = −0.34 along c and η = 0, so ¹¹⁵In has C_Q = 6.37 MHz and its highest NQR line at 1.06 MHz.", "The gradient at In2 didn't settle, since its Vzz of about −0.09 changes by 0.05 on a coarser mesh of k-points.", "By Löwdin's projections, In1's p orbital along the axis of Vzz holds 0.67 electrons, and the two across it 0.66 each on average. These counts move charge from anions to cations, so they compare only between sites with like neighbours, and to about 0.03 electron. In our tests an imbalance of under 0.2 electron followed the gradient poorly.", "Vzz at other sites: Y −0.06, Pd1 −13.2, Pd2 −4.41, Pd3 −4.51, Pd4 −3.99, Pd5 −7.08, Pd6 −4.08. Vzz at Y is unsure, since it changes much with the k-points.", "At another element's site that isn't called unsure, a coarser mesh of k-points may change the gradient by up to a quarter, or by 0.04 × 10²¹ V/m² where it is small."]}, "run_times": {"this_property": ["r²SCAN single point with electric field gradients, 2 runs (20 atoms): 14 s (288 k-points) and 26 s (576 k-points) on 16 vCPUs (Intel Xeon).", "r²SCAN single point (20 atoms, 676 k-points): 23 s on 16 vCPUs (AMD EPYC).", "Together these used 17 vCPU-minutes."]}}